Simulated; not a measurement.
{"material": "amorphous SiO₂/largely crystalline HfO₂ with an oxide layer of P, at 3.6×10¹⁴ cations/cm²", "family": "thinner and thicker dipole layers between amorphous silica and largely crystalline hafnia", "design": {"dopant": "P", "codopant": null, "share": 50, "cations": 4}, "added_cations_1e14_per_cm2": {"P": 3.63}, "method": "Learned potentials made this structure. NEP89 quenched the two films, and PET-MAD relaxed them, and then, with every mass set to 25 u, melted the middle of the stack at 5000 K, held it at 3200 K for 4.5 ps, cooled it to 1400 K in 9 ps and then to 100 K, and relaxed it. r²SCAN at 500 eV (PAW, Γ point, dipole correction) then relaxed it for up to 12 steps, towards 0.12 eV/Å. Atoms tagged 0 stayed where the potentials put them, and those tagged 2 moved as one body. The undoped stacks' and crystalline oxides' values were calculated beforehand in the DFT code, with the same PAW files. A threshold shift is the vacuum step of a blank, which is the same stack with a layer of HfO₂, less this stack's. In trials with P alone, at eight cations a cell, no chain of bonds joined the silica to the hafnia in 3 of 16 cells. The shift of such a cell is that of two separate faces with the oxide between them, and not of a bonded gate stack. The blank's layer has as many cations as this one. What HSE06 adds to the blank is taken from a blank with eight. No cell was tested for whether bonds still join the silica to the hafnia.", "check_against_measurements": "At this dose the method failed its check. With La, Al and Y, mean shifts from the blank were 0.165 V off, where predicting no shift gives 0.166, though the three came out in the measured order. From the stack with no layer, which wasn't the check's zero, they were 0.05 V off. The measured values were interpolated or scaled from other doses, and the other elements and quantities are unchecked at this one. No measured shift was compared for P.", "limits": "There is no silicon channel, gate metal or fixed charge, and the layer was put at the interface by hand. The potentials have no explicit long-range electrostatics. PET-MAD's energies favour large dipoles more than r²SCAN's do, so it probably exaggerates differences between layers. The slab's free faces can set its gap. The melt's height is fixed by an assumed volume for each oxide, which the added thickness mostly repeats.", "note": "This is one small glass. Its step scatters from glass to glass by 0.6 to 1.2 V, depending on the layer, so only the mean of many is a prediction. A state's shares are as the DFT code divides it among the atoms, and another division would give other shares.", "zero_of_the_shifts": "The blank only adds HfO₂ to HfO₂, which should shift nothing, yet its vacuum step lies 0.21 ± 0.05 V from that of the stack with no layer, for an unknown cause. So the zero of these shifts is unsure by about that much, and those from the blank were mostly more negative than the measured ones.", "threshold_shift_of_all_cells_V": {"mean": -0.43, "standard_error": 0.091, "cells": 123, "mean_from_the_stack_with_no_layer": -0.207}, "r2SCAN": {"vacuum_step_hafnia_less_silica_eV": -0.676, "slab_gap_eV": 3.917, "highest_filled_state_shares": {"Si": 0.0, "O": 0.96, "Hf": 0.04, "P": 0.0}, "lowest_empty_state_shares": {"Si": 0.0, "O": 0.41, "Hf": 0.59, "P": 0.0}, "threshold_shift_V": -1.148, "largest_force_left_eV_per_angstrom": 0.103, "dopants": {"P": {"effective_coordination_number": 3.93, "oxygen_bond_angstrom": 1.533, "share_of_its_oxygens_on_Si": 0.13, "share_of_its_oxygens_on_Hf": 0.8}}, "Si_O_Si_bridges": 45, "oxygens_on_one_Si": 5, "O_O_bonds": 0}, "structure_from_the_learned_potentials": {"cell_angstrom": [10.5, 10.5, 29.0], "elements": "Si O Si O O O O O O Si O O Si O O O Si O O O Si O O O Si O O O O O Si O Si Si Si Si Si Si O O O O O Si Si O O O Si O O Si O Si Si O O Si O Si O O O O Si O O O O O Si O O Hf O O O O O O O O Hf Hf O Hf O O Hf O O O O O O O O O Hf Hf Hf Hf Hf Hf Hf O Hf O O O O O Hf Hf Hf Hf O O O Hf O O O Hf O O O Hf O O O O O Hf Hf O O O O Hf O Hf O O O O O O P P O O O O O O P P", "tags": "00101001100001000111111100000101000011100011011011010110011001000110111021122122111211212121211222121211122111121121221122221122221212211212122111111111111111", "positions_angstrom": [[4.132, 8.754, 6.163], [2.688, 8.373, 5.461], [9.252, 10.226, 12.734], [7.721, 10.191, 6.524], [8.438, 8.859, 12.355], [3.812, 10.216, 6.771], [1.936, 1.716, 6.282], [4.3, 2.71, 10.473], [2.113, 9.428, 15.686], [5.612, 3.394, 6.875], [0.353, 2.418, 8.371], [10.269, 0.332, 6.877], [8.254, 7.881, 8.698], [9.738, 2.968, 10.464], [8.756, 3.938, 8.134], [3.432, 5.638, 8.581], [9.342, 2.672, 8.965], [2.665, 0.881, 11.394], [1.967, 6.911, 12.385], [7.042, 2.684, 10.68], [3.325, 7.601, 11.862], [5.668, 4.807, 11.073], [8.824, 3.501, 12.671], [1.246, 6.273, 10.0], [0.407, 1.832, 6.833], [3.043, 1.366, 8.551], [9.001, 9.326, 8.681], [4.945, 4.82, 6.452], [0.233, 7.231, 5.783], [9.827, 6.766, 11.869], [9.237, 6.753, 6.221], [3.355, 7.772, 10.24], [8.638, 3.799, 6.507], [2.546, 6.866, 9.206], [3.883, 5.871, 7.026], [1.753, 7.31, 6.309], [0.783, 6.176, 11.549], [7.673, 2.406, 12.202], [4.599, 0.05, 10.364], [9.83, 2.774, 6.006], [2.514, 5.866, 6.131], [5.71, 3.415, 8.479], [0.71, 4.637, 11.967], [1.365, 0.816, 12.521], [7.04, 8.724, 6.305], [5.31, 5.034, 13.877], [10.036, 8.324, 16.169], [8.46, 1.379, 8.487], [5.722, 3.453, 10.14], [0.697, 2.248, 12.581], [4.424, 7.41, 7.051], [8.336, 7.371, 11.751], [5.634, 8.903, 5.501], [5.764, 5.715, 12.432], [10.246, 3.369, 11.937], [9.16, 6.843, 7.844], [8.917, 5.226, 5.793], [3.638, 1.33, 10.024], [3.405, 9.088, 12.438], [3.354, 1.25, 6.982], [6.888, 8.104, 7.827], [7.918, 7.388, 10.182], [7.098, 3.296, 6.21], [4.581, 2.198, 6.471], [8.854, 0.055, 7.637], [4.161, 0.383, 15.449], [5.083, 0.565, 12.944], [1.863, 7.658, 7.928], [7.231, 6.428, 12.52], [4.66, 6.867, 12.302], [4.138, 10.404, 11.939], [8.114, 7.74, 5.558], [9.183, 1.52, 23.484], [5.887, 1.305, 14.669], [7.836, 4.553, 19.903], [6.374, 1.518, 23.535], [9.184, 5.022, 23.482], [8.739, 6.604, 18.17], [1.444, 3.269, 21.723], [3.939, 8.519, 23.486], [8.167, 8.533, 19.914], [10.432, 0.137, 17.512], [1.788, 5.238, 16.987], [10.478, 10.267, 23.111], [0.253, 5.617, 15.864], [6.306, 3.113, 19.435], [3.934, 1.525, 23.48], [5.982, 6.48, 18.362], [7.811, 1.52, 22.012], [5.297, 1.499, 19.067], [3.975, 6.768, 21.526], [6.956, 10.237, 14.97], [9.19, 8.521, 23.485], [6.542, 2.582, 13.273], [7.815, 2.101, 15.697], [3.931, 5.022, 23.486], [6.373, 5.018, 23.536], [3.969, 3.276, 21.526], [9.013, 6.494, 16.244], [5.228, 6.769, 23.111], [10.068, 6.968, 19.565], [2.562, 5.02, 22.01], [9.574, 3.523, 19.479], [8.596, 9.864, 15.952], [6.99, 8.246, 18.281], [6.694, 3.27, 21.722], [10.481, 6.769, 23.107], [3.138, 4.898, 15.32], [1.087, 6.941, 18.063], [7.929, 1.706, 19.897], [2.672, 1.482, 19.91], [9.22, 3.268, 21.528], [1.532, 1.551, 18.24], [4.162, 0.018, 19.413], [7.811, 5.02, 22.011], [9.258, 10.484, 19.327], [9.223, 10.268, 21.527], [1.124, 5.02, 23.533], [10.486, 1.673, 19.553], [1.087, 8.899, 17.411], [1.124, 1.518, 23.539], [6.38, 8.521, 23.537], [6.697, 10.268, 21.719], [5.223, 3.27, 23.109], [6.865, 3.346, 17.576], [9.592, 10.395, 14.275], [6.699, 6.771, 21.725], [5.231, 10.268, 23.11], [1.447, 10.27, 21.723], [3.974, 10.266, 21.528], [7.899, 10.118, 17.879], [9.224, 6.771, 21.525], [5.361, 5.268, 16.358], [2.566, 8.52, 22.011], [2.56, 1.52, 22.012], [2.236, 0.578, 13.847], [1.574, 3.535, 17.911], [1.45, 6.771, 21.717], [0.186, 5.088, 19.827], [10.474, 3.268, 23.112], [2.572, 10.119, 18.228], [7.815, 8.52, 22.013], [1.13, 8.518, 23.534], [5.312, 9.039, 18.875], [8.391, 0.946, 12.096], [9.304, 3.238, 17.451], [4.781, 4.37, 18.777], [2.021, 1.43, 16.186], [8.033, 3.327, 16.57], [2.655, 0.322, 15.366], [7.55, 8.008, 16.29], [0.196, 8.914, 19.398], [4.845, 3.046, 15.34], [8.065, 4.684, 15.832], [3.513, 6.213, 17.723], [0.284, 10.228, 12.03], [4.882, 5.593, 17.875], [4.604, 4.512, 15.185]]}, "structure_after_r2SCAN": {"cell_angstrom": [10.5, 10.5, 29.0], "elements": "Si O Si O O O O O O Si O O Si O O O Si O O O Si O O O Si O O O O O Si O Si Si Si Si Si Si O O O O O Si Si O O O Si O O Si O Si Si O O Si O Si O O O O Si O O O O O Si O O Hf O O O O O O O O Hf Hf O Hf O O Hf O O O O O O O O O Hf Hf Hf Hf Hf Hf Hf O Hf O O O O O Hf Hf Hf Hf O O O Hf O O O Hf O O O Hf O O O O O Hf Hf O O O O Hf O Hf O O O O O O P P O O O O O O P P", "tags": "00101001100001000111111100000101000011100011011011010110011001000110111021122122111211212121211222121211122111121121221122221122221212211212122111111111111111", "positions_angstrom": [[4.132, 8.754, 6.163], [2.688, 8.373, 5.461], [9.24, 10.214, 12.681], [7.721, 10.191, 6.524], [8.429, 8.835, 12.338], [3.812, 10.216, 6.771], [1.936, 1.716, 6.282], [4.319, 2.69, 10.473], [2.072, 9.344, 15.576], [5.612, 3.394, 6.875], [0.353, 2.418, 8.371], [10.269, 0.332, 6.877], [8.254, 7.881, 8.698], [9.75, 2.984, 10.454], [8.756, 3.938, 8.134], [3.432, 5.638, 8.581], [9.342, 2.672, 8.965], [2.635, 0.863, 11.342], [2.007, 6.866, 12.376], [7.062, 2.686, 10.644], [3.351, 7.577, 11.849], [5.673, 4.813, 11.026], [8.81, 3.476, 12.661], [1.259, 6.252, 9.999], [0.407, 1.832, 6.833], [3.043, 1.366, 8.551], [9.001, 9.326, 8.681], [4.945, 4.82, 6.452], [0.233, 7.231, 5.783], [9.849, 6.775, 11.842], [9.237, 6.753, 6.221], [3.364, 7.767, 10.229], [8.638, 3.799, 6.507], [2.546, 6.866, 9.206], [3.883, 5.871, 7.026], [1.753, 7.31, 6.309], [0.801, 6.159, 11.548], [7.662, 2.387, 12.174], [4.579, 0.023, 10.333], [9.83, 2.774, 6.006], [2.514, 5.866, 6.131], [5.71, 3.415, 8.479], [0.701, 4.628, 11.986], [1.333, 0.791, 12.474], [7.04, 8.724, 6.305], [5.241, 4.982, 13.785], [9.962, 8.263, 16.022], [8.46, 1.379, 8.487], [5.73, 3.444, 10.131], [0.683, 2.226, 12.562], [4.424, 7.41, 7.051], [8.344, 7.346, 11.737], [5.634, 8.903, 5.501], [5.773, 5.696, 12.397], [10.236, 3.362, 11.941], [9.16, 6.843, 7.844], [8.917, 5.226, 5.793], [3.642, 1.321, 10.017], [3.396, 9.065, 12.42], [3.354, 1.25, 6.982], [6.888, 8.104, 7.827], [7.92, 7.367, 10.172], [7.098, 3.296, 6.21], [4.581, 2.198, 6.471], [8.854, 0.055, 7.637], [4.14, 0.283, 15.388], [5.026, 0.596, 12.881], [1.863, 7.658, 7.928], [7.261, 6.38, 12.509], [4.72, 6.892, 12.251], [4.097, 10.383, 11.903], [8.114, 7.74, 5.558], [9.085, 1.458, 23.358], [5.844, 1.263, 14.603], [7.739, 4.489, 19.767], [6.276, 1.456, 23.408], [9.086, 4.961, 23.355], [8.65, 6.534, 18.012], [1.346, 3.207, 21.596], [3.841, 8.457, 23.359], [8.073, 8.453, 19.78], [10.355, 0.076, 17.39], [1.676, 5.185, 16.835], [10.38, 10.205, 22.984], [0.152, 5.551, 15.708], [6.198, 3.056, 19.321], [3.836, 1.463, 23.354], [5.878, 6.436, 18.219], [7.713, 1.458, 21.885], [5.205, 1.436, 18.932], [3.877, 6.706, 21.399], [6.934, 10.184, 14.777], [9.092, 8.459, 23.358], [6.507, 2.562, 13.215], [7.74, 2.025, 15.614], [3.833, 4.961, 23.359], [6.275, 4.956, 23.409], [3.871, 3.214, 21.399], [8.913, 6.44, 16.088], [5.13, 6.707, 22.984], [9.955, 6.909, 19.43], [2.465, 4.959, 21.883], [9.487, 3.464, 19.369], [8.532, 9.805, 15.827], [6.901, 8.189, 18.142], [6.596, 3.208, 21.595], [10.383, 6.708, 22.98], [3.048, 4.857, 15.178], [0.982, 6.872, 17.924], [7.831, 1.645, 19.768], [2.589, 1.432, 19.775], [9.122, 3.206, 21.401], [1.448, 1.502, 18.118], [4.073, -0.04, 19.293], [7.713, 4.958, 21.884], [9.168, 10.428, 19.198], [9.125, 10.206, 21.4], [1.026, 4.958, 23.406], [10.395, 1.609, 19.425], [0.997, 8.835, 17.287], [1.026, 1.456, 23.412], [6.282, 8.459, 23.41], [6.599, 10.207, 21.592], [5.125, 3.208, 22.982], [6.756, 3.281, 17.454], [9.613, 10.408, 14.211], [6.601, 6.709, 21.598], [5.133, 10.206, 22.983], [1.349, 10.208, 21.596], [3.876, 10.204, 21.401], [7.824, 10.045, 17.741], [9.126, 6.709, 21.398], [5.268, 5.192, 16.245], [2.468, 8.459, 21.884], [2.462, 1.458, 21.885], [2.235, 0.52, 13.764], [1.46, 3.49, 17.77], [1.352, 6.709, 21.59], [0.081, 5.037, 19.71], [10.376, 3.206, 22.985], [2.488, 10.038, 18.119], [7.718, 8.458, 21.886], [1.033, 8.456, 23.407], [5.248, 9.003, 18.749], [8.37, 0.925, 12.04], [9.206, 3.184, 17.347], [4.684, 4.322, 18.658], [1.983, 1.341, 16.089], [7.94, 3.27, 16.47], [2.631, 0.234, 15.284], [7.467, 7.951, 16.135], [0.1, 8.85, 19.263], [4.725, 2.982, 15.218], [7.971, 4.608, 15.711], [3.41, 6.151, 17.581], [0.254, 10.22, 11.941], [4.78, 5.538, 17.747], [4.508, 4.452, 15.072]]}, "run_times": ["melt and quench of 2 cells with the learned potential PET-MAD, 64 runs (158 atoms): 2,179 to 6,415 s each on 4 vCPUs (AMD EPYC, Intel Xeon).", "r²SCAN relaxation, 128 runs (158 atoms): 103 to 735 s each on 16 vCPUs (AMD EPYC, Intel Xeon).", "HSE06 single point, 4 runs (158 atoms): 361 to 470 s each on 16 vCPUs (AMD EPYC)."]}